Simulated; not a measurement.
{"formula": "Ca2BiNbO6", "space_group": "Cmc2_1", "property": "refractive index and optical absorption", "method": {"name": "r²SCAN with spin–orbit coupling, by independent particles, with the shift that would give HSE06's gap without the coupling, and without excitons, local fields or phonons", "program": "dft", "known_error": "In our tests it missed 15 measured gaps of compounds of Tl, Pb or Bi by 0.4 eV on average, mostly too low, and eight refractive indices were 4% too high."}, "notes": ["Each transition is smeared by 0.1 eV, which limits how well an onset is placed.", "The onsets share the error of HSE06's gap. In our tests on 35 oxides of early transition metals to which it gave over 4 eV, HSE06's gap was always wider than the measured one, mostly an edge of absorption, by 1.0 eV on average.", "The remaining notes are on the crystal's structure and ground state.", "With spin–orbit coupling a gap in r²SCAN is usually too narrow, so it needn't be nearer the real one than the gap without."], "structure": {"cell": {"a": 8.998, "b": 12.129, "c": 5.645}, "sites": [["Ca", "8b", 0.197, 0.1044, 0], ["Bi", "4a", 0, 0.4127, 0.0168], ["Nb", "4a", 0, 0.186, 0.4606], ["O", "4a", 0, 0.0499, 0.3107], ["O", "4a", 0, 0.1849, 0.7907], ["O", "8b", 0.1518, 0.4943, 0.7553], ["O", "8b", 0.1643, 0.2528, 0.3299]], "relaxed_in": "r²SCAN", "starting_structure": "a calculated one from the Open Quantum Materials Database"}, "values": {"refractive_index_at_long_wavelengths": 2.01, "electronic_permittivity": 4.03, "refractive_index_at_589_nm": 2.06, "refractive_index_at_589_nm_by_polarisation": {"along a": 2.06, "along b": 2.0, "along c": 2.12}, "birefringence_at_long_wavelengths": 0.112, "birefringence_at_589_nm": 0.127, "abbe_number": 27, "onset_of_direct_absorption_at_1_per_μm_eV": 4.53, "onset_above_band_gap_eV": 0.6, "onset_of_direct_absorption_at_10_per_μm_eV": 4.9, "direct_absorption_at_589_nm_per_μm": 0, "efficiency_of_an_ideal_solar_cell_0.5_μm_thick_by_direct_absorption_percent": 0.0}, "ground_state": {"method": "r²SCAN", "program": "dft", "energy_above_hull_meV_per_atom": 40, "magnetic_order": "none"}, "notes_on_the_results": {"notes": ["Every transition is moved up by 0.69 eV, which without the coupling would make the least direct gap 4.36 eV, as in HSE06. The coupling narrows r²SCAN's least direct gap by 0.40 eV, to 3.27 eV, which the shift makes 3.96 eV. It narrows r²SCAN's band gap by 0.41 eV, and the same change turns the 4.33 eV in HSE06 into 3.93 eV.", "Direct absorption that is under 1 per μm, but can still matter in a thick piece, begins at the least direct gap of 3.96 eV.", "Some polarisation reaches 1 per μm at 4.48 eV, and at 4.80 eV all of them do, a spread of 0.32 eV. By axis, it is first reached at 4.75 eV along a, 4.80 eV along b and 4.48 eV along c.", "Up to 11 eV, the mean ε₂, smoothed, has peaks of 2.9 at 5.2 eV, 5.6 at 7.3 eV and 5.8 at 8.7 eV.", "Without the coupling, by the same functional and shift, absorption would reach 1 per μm at 4.86 eV, which is 0.53 eV above its band gap of 4.33 eV; the spread between polarisations would be 0.37 eV; the index at 589 nm would be 2.04; the Abbe number would be 29.5; a film's efficiency would be 0.0%.", "The remaining notes are on the crystal's structure and ground state.", "Without spin–orbit coupling, a wide gap in r²SCAN of an oxide of Bi is typically within about 10% of the measured edge of absorption."]}, "run_times": {"this_property": ["r²SCAN single point (20 atoms, 36 k-points): 14 s on 4 vCPUs (AMD EPYC).", "HSE06 single point with band energies (20 atoms, 36 k-points, bands at 3 k-points): 41 s on 16 vCPUs (AMD EPYC).", "r²SCAN+SOC single point with band energies (20 atoms, 36 k-points, with a search for the band edges over many further k-points): 36 s on 16 vCPUs (AMD EPYC).", "r²SCAN+SOC single point with independent-particle optics (20 atoms, 75 k-points, 2,025-point k-mesh for the optics, 190 empty bands): 39 min on 32 vCPUs (AMD EPYC).", "r²SCAN single point with independent-particle optics (20 atoms, 75 k-points, 2,025-point k-mesh for the optics, 95 empty bands): 6.0 min on 16 vCPUs (AMD EPYC).", "r²SCAN single point with independent-particle optics (20 atoms, 75 k-points, 95 empty bands): 9.5 min on 4 vCPUs (AMD EPYC).", "Together these used 24 vCPU-hours."]}}